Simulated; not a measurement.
{"formula": "CeRhIn5", "space_group": "P4/mmm", "property": "relaxed structure and ground state", "method": {"name": "PBE", "program": "dft", "in_general": "The crystal is relaxed with density functional theory in a plane-wave PAW code, using PBE, a GGA functional, with spin. DFT starts from a learned potential's guess (PET-MAD or PET-OMat) where that lies near the starting structure, and from the starting structure too where the guess goes far. A few collinear magnetic orders are tried wherever a moment survives, and the relaxation keeps the starting symmetry unless such an order lowers it. All this is at 0 K, for perfectly ordered crystals, without zero-point energy, spin–orbit coupling, a Hubbard U or long-range dispersion forces."}, "notes": ["Ce's 4f electrons are in the valence. Functionals often place such levels poorly, and we haven't tested PBE on them."], "values": {"volume_Å3_per_atom": 23.98, "density_g_per_cm3": 8.08, "formation_energy_eV_per_atom": -0.438, "band_gap_eV": 0.0, "magnetic_order": "ferromagnetic", "net_spin_moment_μB_per_formula_unit": 0.81, "largest_atomic_spin_moment_μB": 0.7}, "structure": {"cell": {"a": 4.711, "c": 7.563}, "sites": [["Ce", "1a", 0, 0, 0], ["Rh", "1b", 0, 0, 0.5], ["In", "1c", 0.5, 0.5, 0], ["In", "4i", 0, 0.5, 0.3028]], "relaxed_in": "PBE", "starting_structure": "a calculated one from the Materials Project", "before_relaxation": {"space_group": "P4/mmm", "cell": {"a": 4.696, "c": 7.536}, "sites": [["Ce", "1a", 0, 0, 0], ["Rh", "1b", 0, 0, 0.5], ["In", "1c", 0.5, 0.5, 0], ["In", "4i", 0, 0.5, 0.3048]]}}, "notes_on_the_results": {"notes": ["Relaxed CeRhIn₅: space group P4/mmm, 7 atoms in the primitive cell, 23.98 Å³ per atom, 8.08 g/cm³", "Neighbours: Ce has 12 In (8 at 3.29 and 4 at 3.33 Å). Rh has 8 In at 2.79 Å [cube]. In1 has 8 In at 3.29 Å and 4 Ce at 3.33 Å [cuboctahedron]. In2 has 2 Rh at 2.79 Å, 7 In (1 at 2.98, 2 at 3.29 and 4 at 3.33 Å) and 2 Ce at 3.29 Å. The shortest Ce–Rh distance is 3.78 Å.", "Formation energy: −0.438 eV per atom, from fcc Ce (space group Fm-3m), fcc Rh (space group Fm-3m) and tetragonal In (space group I4/mmm).", "Magnetism: ferromagnetic, with a net moment of 0.81 μB per formula unit (μ₀M = 0.056 T). The moments within atomic spheres, whose radii are about 0.4 of each atom's shortest bond and so grow with it, are Ce 0.70 μB.", "This is the lowest state found from seven collinear starts. On the structure relaxed from parallel spins, rougher runs with fewer k-points give the states these energies in meV per Ce, by the share of Ce–Ce pairs that are opposed: parallel, −27; all at 4.71 Å and all at 7.56 Å, −22; half at 4.71 Å and none at 7.56 Å, −22; none at 4.71 Å and all at 7.56 Å, −22; no moments, 0. With the full k-points, and relaxed only where that promised a gain, the best other state lies 6.0 meV per Ce higher. The list leaves out further states, from −21 up.", "Band gap (PBE): none, so it is a metal. The density of states at the Fermi level, averaged over about 0.1 eV, is 1.01 per eV per atom. Its spin polarisation is 52%, in favour of the majority spin."]}, "run_times": {"this_calculation": ["PBE single point, 13 runs: from 7 s (7 atoms, 192 k-points, light settings) to 3.5 min (14 atoms, 96 k-points, spin-polarised, light settings) on 4 vCPUs (Intel Xeon), summing to 16 min.", "PBE single point, 4 runs (spin-polarised): from 17 s (7 atoms, 192 k-points, light settings) to 93 s (14 atoms, 96 k-points, light settings) on 16 vCPUs (AMD EPYC), summing to 2.9 min.", "PBE relaxation, 2 runs (7 atoms, 256 k-points, spin-polarised, 7 steps): 4.2 to 4.5 min each on 4 vCPUs (Intel Xeon).", "PBE single point with band energies, 2 runs (7 atoms, 512 k-points, bands at 144 k-points, spin-polarised): 16 to 38 s each on 16 vCPUs (AMD EPYC).", "Together these used 2.6 vCPU-hours."]}}